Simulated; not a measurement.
{"formula": "YNiC2", "space_group": "Amm2", "property": "relaxed structure and ground state", "method": {"name": "MS2", "program": "VASP 6.6.1", "in_general": "The crystal is relaxed with density functional theory in VASP, a plane-wave PAW code, using MS2, a meta-GGA functional, with spin. DFT starts from a learned potential's guess (PET-MAD or PET-OMat) where that lies near the starting structure, and from the starting structure too where the guess goes far. A few collinear magnetic orders are tried wherever a moment survives, and the relaxation keeps the starting symmetry unless such an order lowers it. All this is at 0 K, for perfectly ordered crystals, without zero-point energy, spin–orbit coupling, a Hubbard U or long-range dispersion forces. VASP gives the energies, forces and stresses, and our own optimiser moves the atoms and the cell, with the stress corrected for the finite cutoff. In our tests, runs on one structure settled in states up to 0.17 eV per atom apart, and volumes were up to 8% too small."}, "structure": {"cell": {"a": 3.598, "b": 4.447, "c": 6.019}, "sites": [["Y", "2a", 0, 0, 0], ["Ni", "2b", 0.5, 0, 0.3921], ["C", "4e", 0.5, 0.1539, 0.6977]], "relaxed_in": "MS2", "starting_structure": "a calculated one from the Materials Project", "before_relaxation": {"space_group": "Amm2", "cell": {"a": 3.611, "b": 4.486, "c": 5.982}, "sites": [["Y", "2a", 0, 0, 0], ["Ni", "2b", 0.5, 0, 0.3897], ["C", "4e", 0.5, 0.1526, 0.6999]]}}, "values": {"volume_Å3_per_atom": 12.04, "density_g_per_cm3": 5.92, "formation_energy_eV_per_atom": -0.31, "band_gap_eV": 0.0, "magnetic_order": "none"}, "notes_on_the_results": {"notes": ["Relaxed YNiC₂: space group Amm2, 4 atoms in the primitive cell, 12.04 Å³ per atom, 5.92 g/cm³", "Neighbours: Y has 8 C at 2.65 Å and 6 Ni (4 at 2.93 and 2 at 2.97 Å). Ni has 4 C (2 at 1.93 and 2 at 1.96 Å) and 6 Y (4 at 2.93 and 2 at 2.97 Å). C has 1 C at 1.37 Å, 2 Ni at 1.93 and 1.96 Å and 4 Y at 2.65 Å. The shortest Y–Y distance is 3.60 Å and Ni–Ni 3.60 Å.", "Formation energy: −0.310 eV per atom, from hcp Y (space group P6_3/mmc, ferromagnetic in MS2, unlike the real metal), ferromagnetic fcc Ni (space group Fm-3m) and graphite (space group P6_3/mmc).", "Magnetism: no moments. No lower state came from starting with parallel spins.", "Band gap (MS2): none, so it is a metal. The density of states at the Fermi level, averaged over about 0.1 eV, is 0.27 per eV per atom."]}, "run_times": {"this_calculation": ["VASP, MS2 single point, 4 runs (4 atoms, light settings): from 71 s (105 k-points, spin-polarised) to 2.6 min (504 k-points, spin-polarised) on 4 vCPUs, summing to 7.1 min.", "The learned potential PET-OMat, finite-difference Hessian to precondition DFT's relaxation, 2 runs (4 atoms): 8 to 9 s each on 4 vCPUs.", "VASP, MS2 relaxation (4 atoms, 448 k-points, 4 steps): 8.0 min on 4 vCPUs (AMD EPYC).", "VASP, MS2 relaxation (4 atoms, 2,352 k-points, 4 steps): 6.8 min on 16 vCPUs (AMD EPYC).", "VASP, MS2 single point with band energies (4 atoms, 972 k-points, bands at 386 k-points): 2.4 min on 16 vCPUs (AMD EPYC).", "Together these used 3.5 vCPU-hours."]}}